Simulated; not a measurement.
{"material": "amorphous SiO₂/largely crystalline HfO₂ with an oxide layer of 75% Zr and 25% Na", "family": "dipole layers between amorphous silica and largely crystalline hafnia", "design": {"dopant": "Zr", "codopant": "Na", "share": 25}, "added_cations_1e14_per_cm2": {"Na": 1.81, "Zr": 5.44}, "method": "Learned potentials made this structure. NEP89 quenched the two films, and PET-MAD relaxed them, and then, with every mass set to 25 u, melted the middle of the stack at 5000 K, held it at 3200 K for 4.5 ps, cooled it to 1400 K in 9 ps and then to 100 K, and relaxed it. r²SCAN at 500 eV (PAW, Γ point, dipole correction) then relaxed it for up to 12 steps, towards 0.12 eV/Å. Atoms tagged 0 stayed where the potentials put them, and those tagged 2 moved as one body. The undoped stacks' and crystalline oxides' values were calculated beforehand in the DFT code, with the same PAW files. A threshold shift is the vacuum step of a blank, which is the same stack with a layer of HfO₂, less this stack's.", "check_against_measurements": "This method missed its check: for six elements, differences between mean shifts were 0.32 V off, where 0.25 was allowed and predicting no change gives 0.44. That supports a large change's direction, and not its size. The other quantities are unchecked. No measured shift was compared for Na. No measured shift was compared for Zr.", "limits": "There is no silicon channel, gate metal or fixed charge, and the layer was put at the interface by hand. The potentials have no explicit long-range electrostatics. PET-MAD's energies favour large dipoles more than r²SCAN's do, so it probably exaggerates differences between layers. The slab's free faces can set its gap. The melt's height is fixed by an assumed volume for each oxide, which the added thickness mostly repeats.", "note": "This is one small glass. Its step scatters from glass to glass by 0.6 to 1.2 V, depending on the layer, so only the mean of many is a prediction. A state's shares are as the DFT code divides it among the atoms, and another division would give other shares.", "zero_of_the_shifts": "The blank only adds HfO₂ to HfO₂, which should shift nothing, yet its vacuum step lies 0.26 ± 0.05 V from that of the stack with no layer, for an unknown cause. So the zero of these shifts is unsure by about that much, and those from the blank were mostly more negative than the measured ones.", "threshold_shift_of_all_cells_V": {"mean": -0.462, "standard_error": 0.076, "cells": 128, "mean_from_the_stack_with_no_layer": -0.198}, "r2SCAN": {"vacuum_step_hafnia_less_silica_eV": 0.319, "slab_gap_eV": 3.593, "highest_filled_state_shares": {"O": 0.95, "Si": 0.0, "Hf": 0.04, "Zr": 0.01, "Na": 0.0}, "lowest_empty_state_shares": {"O": 0.64, "Si": 0.32, "Hf": 0.0, "Zr": 0.0, "Na": 0.03}, "threshold_shift_V": -2.322, "largest_force_left_eV_per_angstrom": 0.076, "dopants": {"Na": {"effective_coordination_number": 3.7, "oxygen_bond_angstrom": 2.438, "share_of_its_oxygens_on_Si": 0.88, "share_of_its_oxygens_on_Hf": 0.25}, "Zr": {"effective_coordination_number": 5.3, "oxygen_bond_angstrom": 2.09, "share_of_its_oxygens_on_Si": 0.54, "share_of_its_oxygens_on_Hf": 0.42}}, "Si_O_Si_bridges": 40, "oxygens_on_one_Si": 16, "O_O_bonds": 0}, "structure_from_the_learned_potentials": {"cell_angstrom": [10.5, 10.5, 30.0], "elements": "O O Si O Si Si Si O O O O Si O O O O O O O Si O Si O Si O Si Si O O Si O Si O O O O O Si O O Si O Si Si O O Si O O O O Si Si O O O Si O Si O O O O O O O O Si O Si Si O Hf O O Hf O Hf O O Hf O Hf O O O O O Hf Hf O O Hf O O O O Hf O O Hf O O O O O O O Hf Hf O O O O Hf O Hf O Hf Hf O O Hf Hf Hf O O Hf O O Hf O Hf O O O O Hf O Hf O O O O O Zr O O O Na Na Zr O O O Zr O O Zr O Zr O O O Zr", "tags": "011100011011011010010101011011011011110001000101111110110001100010011101221111111222212112211211212112111122122121222221122211212222211122112121111111111111111111111", "positions_angstrom": [[1.367, 3.552, 9.389], [0.096, 4.84, 11.091], [6.784, 5.072, 9.995], [10.135, 6.849, 18.741], [2.68, 0.043, 7.594], [1.785, 3.06, 7.893], [7.221, 2.867, 6.278], [5.76, 0.498, 13.416], [9.257, 0.466, 10.573], [1.906, 1.447, 7.826], [6.889, 1.171, 11.19], [4.146, 0.29, 13.585], [5.672, 4.278, 8.981], [5.475, 0.909, 17.273], [9.18, 2.787, 16.369], [3.459, 10.0, 8.94], [4.396, 3.662, 14.674], [0.466, 3.497, 6.968], [2.461, 7.602, 8.92], [9.64, 1.229, 16.585], [6.526, 1.433, 5.877], [2.697, 8.41, 14.772], [8.234, 2.994, 7.63], [7.746, 10.364, 10.774], [9.153, 5.465, 6.9], [4.144, 6.21, 11.28], [9.192, 5.288, 11.835], [6.089, 9.77, 7.111], [3.871, 0.916, 15.052], [6.444, 1.811, 12.64], [8.081, 5.749, 9.219], [0.138, 10.167, 10.971], [2.102, 3.267, 11.847], [5.876, 3.805, 6.491], [3.534, 1.068, 12.302], [10.326, 9.131, 12.156], [5.687, 5.997, 10.723], [1.636, 4.355, 10.779], [10.291, 7.312, 8.213], [7.688, 7.738, 7.688], [4.943, 3.433, 7.802], [1.619, 1.794, 13.899], [8.811, 6.591, 8.021], [9.366, 3.856, 6.748], [3.839, 0.305, 6.446], [3.868, 7.823, 10.994], [5.399, 0.698, 6.843], [2.838, 5.434, 10.61], [8.982, 6.863, 11.516], [7.762, 9.181, 11.876], [9.429, 5.015, 13.434], [4.985, 7.589, 16.732], [8.99, 8.226, 12.43], [5.242, 8.067, 8.901], [7.877, 4.425, 11.15], [8.743, 5.453, 16.158], [3.756, 8.474, 9.472], [8.5, 3.417, 5.358], [6.584, 8.789, 8.278], [5.469, 3.094, 12.364], [3.949, 7.698, 15.486], [1.533, 9.385, 7.298], [3.312, 3.668, 7.591], [7.314, 9.8, 9.327], [4.768, 6.09, 17.289], [0.505, 9.265, 9.69], [5.182, 1.82, 8.033], [2.062, 1.747, 12.386], [6.585, 4.93, 13.85], [5.136, 4.347, 13.436], [1.046, 8.33, 8.476], [1.144, 0.848, 11.364], [8.359, 9.627, 23.107], [4.861, 0.563, 24.634], [4.994, 6.87, 20.268], [1.123, 0.298, 19.428], [1.367, 9.41, 21.003], [5.097, 5.314, 19.028], [8.397, 9.367, 21.002], [4.826, 9.326, 20.854], [9.992, 2.986, 20.426], [10.106, 5.495, 22.826], [1.354, 4.376, 23.111], [3.109, 0.239, 22.823], [3.107, 5.487, 22.816], [4.418, 1.759, 19.957], [10.109, 0.244, 22.815], [4.822, 8.718, 17.877], [1.204, 5.536, 19.225], [6.609, 6.963, 24.208], [1.357, 0.561, 24.636], [7.261, 5.775, 18.485], [4.898, 10.476, 18.933], [1.354, 3.004, 24.585], [9.848, 0.959, 20.297], [9.685, 8.035, 16.326], [4.854, 3.005, 24.589], [8.064, 3.939, 17.827], [3.106, 2.961, 22.629], [8.274, 2.329, 19.07], [6.53, 2.626, 20.44], [8.356, 5.815, 24.642], [2.891, 9.928, 19.06], [1.224, 4.288, 20.947], [6.726, 3.493, 16.271], [6.628, 0.623, 19.938], [10.107, 8.218, 22.628], [6.608, 8.216, 22.624], [6.797, 7.883, 20.574], [10.108, 6.965, 24.213], [4.858, 5.814, 24.63], [8.367, 6.798, 20.858], [10.109, 2.968, 22.628], [8.232, 3.805, 21.047], [3.109, 6.96, 24.204], [3.108, 8.213, 22.62], [10.109, 1.712, 24.209], [6.61, 0.244, 22.817], [6.609, 1.71, 24.213], [3.141, 3.149, 20.525], [7.68, 2.267, 13.564], [8.359, 0.562, 24.635], [1.358, 9.627, 23.106], [3.108, 1.71, 24.213], [10.018, 7.908, 20.546], [4.992, 4.113, 20.989], [8.357, 8.257, 24.581], [3.05, 8.214, 20.399], [4.857, 8.255, 24.578], [8.36, 3.003, 24.583], [4.857, 4.372, 23.11], [6.609, 5.491, 22.819], [8.358, 4.379, 23.113], [1.564, 1.997, 20.24], [2.013, 9.382, 15.97], [2.388, 7.296, 18.666], [1.36, 8.255, 24.579], [4.859, 9.626, 23.107], [3.124, 4.596, 19.092], [8.403, 0.083, 19.201], [1.36, 5.814, 24.637], [0.499, 1.112, 17.593], [6.603, 2.965, 22.632], [1.297, 6.859, 20.795], [6.543, 7.755, 16.214], [8.101, 7.242, 17.358], [10.278, 9.294, 18.893], [8.956, 7.768, 13.933], [7.478, 8.646, 18.775], [6.87, 10.076, 15.696], [9.145, 2.688, 9.994], [1.812, 1.033, 15.744], [6.103, 3.568, 18.72], [2.861, 2.327, 16.929], [1.043, 6.273, 16.593], [8.011, 3.902, 14.748], [10.33, 0.692, 15.26], [8.464, 0.299, 17.18], [4.702, 2.481, 16.299], [3.403, 9.346, 13.618], [10.258, 6.569, 14.98], [4.244, 5.558, 12.755], [1.492, 7.48, 14.236], [10.132, 4.193, 18.804], [0.955, 8.056, 17.406]]}, "structure_after_r2SCAN": {"cell_angstrom": [10.5, 10.5, 30.0], "elements": "O O Si O Si Si Si O O O O Si O O O O O O O Si O Si O Si O Si Si O O Si O Si O O O O O Si O O Si O Si Si O O Si O O O O Si Si O O O Si O Si O O O O O O O O Si O Si Si O Hf O O Hf O Hf O O Hf O Hf O O O O O Hf Hf O O Hf O O O O Hf O O Hf O O O O O O O Hf Hf O O O O Hf O Hf O Hf Hf O O Hf Hf Hf O O Hf O O Hf O Hf O O O O Hf O Hf O O O O O Zr O O O Na Na Zr O O O Zr O O Zr O Zr O O O Zr", "tags": "011100011011011010010101011011011011110001000101111110110001100010011101221111111222212112211211212112111122122121222221122211212222211122112121111111111111111111111", "positions_angstrom": [[1.367, 3.552, 9.389], [0.01, 4.798, 11.11], [6.756, 5.094, 10.004], [9.611, 6.884, 18.779], [2.68, 0.043, 7.594], [1.785, 3.06, 7.893], [7.221, 2.867, 6.278], [5.503, 0.44, 13.458], [9.162, 0.451, 10.586], [1.906, 1.447, 7.826], [6.754, 1.105, 11.254], [3.876, 0.262, 13.638], [5.672, 4.278, 8.981], [5.044, 0.951, 17.37], [8.836, 2.804, 16.476], [3.459, 10.0, 8.94], [4.142, 3.598, 14.628], [0.466, 3.497, 6.968], [2.461, 7.602, 8.92], [9.286, 1.236, 16.618], [6.526, 1.433, 5.877], [2.335, 8.409, 14.786], [8.234, 2.994, 7.63], [7.657, 10.345, 10.806], [9.153, 5.465, 6.9], [4.076, 6.209, 11.28], [9.121, 5.274, 11.877], [6.089, 9.77, 7.111], [3.585, 0.879, 15.102], [6.239, 1.737, 12.696], [8.081, 5.749, 9.219], [0.057, 10.161, 10.957], [2.022, 3.28, 11.868], [5.876, 3.805, 6.491], [3.348, 1.058, 12.331], [10.241, 9.132, 12.148], [5.624, 5.992, 10.716], [1.567, 4.36, 10.791], [10.291, 7.312, 8.213], [7.688, 7.738, 7.688], [4.943, 3.433, 7.802], [1.332, 1.75, 13.85], [8.811, 6.591, 8.021], [9.366, 3.856, 6.748], [3.839, 0.305, 6.446], [3.844, 7.833, 10.994], [5.399, 0.698, 6.843], [2.751, 5.46, 10.604], [8.963, 6.849, 11.537], [7.669, 9.133, 11.862], [9.256, 4.975, 13.474], [4.591, 7.619, 16.775], [8.91, 8.221, 12.442], [5.242, 8.067, 8.901], [7.807, 4.433, 11.162], [8.389, 5.457, 16.183], [3.756, 8.474, 9.472], [8.5, 3.417, 5.358], [6.584, 8.789, 8.278], [5.3, 3.034, 12.354], [3.618, 7.749, 15.487], [1.533, 9.385, 7.298], [3.312, 3.668, 7.591], [7.314, 9.8, 9.327], [4.296, 6.13, 17.329], [0.505, 9.265, 9.69], [5.182, 1.82, 8.033], [1.893, 1.755, 12.378], [6.38, 4.87, 13.866], [4.946, 4.277, 13.431], [1.046, 8.33, 8.476], [1.025, 0.892, 11.286], [7.794, 9.63, 23.166], [4.296, 0.566, 24.693], [4.48, 6.888, 20.303], [0.615, 0.315, 19.51], [0.832, 9.437, 21.064], [4.546, 5.329, 19.064], [7.853, 9.405, 21.052], [4.264, 9.352, 20.894], [9.452, 3.005, 20.5], [9.542, 5.498, 22.885], [0.79, 4.379, 23.17], [2.544, 0.242, 22.882], [2.543, 5.49, 22.875], [3.835, 1.779, 19.988], [9.544, 0.248, 22.874], [4.385, 8.766, 17.894], [0.664, 5.565, 19.278], [6.044, 6.966, 24.267], [0.792, 0.564, 24.695], [6.786, 5.758, 18.49], [4.35, 10.506, 18.991], [0.79, 3.007, 24.644], [9.318, 0.985, 20.313], [9.303, 8.048, 16.375], [4.289, 3.008, 24.648], [7.579, 3.931, 17.89], [2.542, 2.964, 22.688], [7.706, 2.336, 19.129], [5.97, 2.649, 20.476], [7.791, 5.818, 24.701], [2.345, 9.896, 19.066], [0.675, 4.31, 21.003], [6.383, 3.465, 16.266], [6.078, 0.637, 19.995], [9.543, 8.221, 22.688], [6.043, 8.219, 22.684], [6.26, 7.927, 20.622], [9.544, 6.968, 24.272], [4.293, 5.817, 24.69], [7.813, 6.83, 20.903], [9.544, 2.972, 22.687], [7.669, 3.817, 21.088], [2.544, 6.963, 24.263], [2.543, 8.216, 22.679], [9.545, 1.715, 24.268], [6.045, 0.247, 22.876], [6.044, 1.713, 24.272], [2.589, 3.189, 20.589], [7.45, 2.21, 13.64], [7.795, 0.565, 24.694], [0.793, 9.63, 23.166], [2.544, 1.713, 24.272], [9.465, 7.936, 20.605], [4.449, 4.129, 21.026], [7.793, 8.26, 24.64], [2.51, 8.221, 20.482], [4.293, 8.258, 24.637], [7.795, 3.006, 24.642], [4.293, 4.375, 23.169], [6.044, 5.494, 22.878], [7.794, 4.382, 23.172], [1.015, 2.048, 20.249], [1.612, 9.371, 15.966], [1.882, 7.31, 18.768], [0.796, 8.258, 24.638], [4.295, 9.629, 23.166], [2.584, 4.633, 19.146], [7.866, 0.107, 19.234], [0.796, 5.817, 24.696], [0.149, 1.042, 17.591], [6.038, 2.968, 22.691], [0.727, 6.875, 20.859], [6.158, 7.748, 16.292], [7.72, 7.222, 17.442], [9.777, 9.318, 18.951], [8.768, 7.789, 13.939], [7.016, 8.647, 18.816], [6.424, 10.086, 15.821], [9.053, 2.672, 10.105], [1.461, 1.028, 15.728], [5.533, 3.574, 18.711], [2.454, 2.393, 16.838], [0.666, 6.344, 16.701], [7.774, 3.865, 14.812], [9.964, 0.78, 15.249], [8.088, 0.334, 17.211], [4.354, 2.516, 16.354], [3.04, 9.361, 13.629], [9.952, 6.558, 15.069], [4.124, 5.532, 12.737], [1.181, 7.423, 14.249], [9.597, 4.208, 18.872], [0.52, 8.158, 17.495]]}, "run_times": ["melt and quench of 2 cells with the learned potential PET-MAD, 64 runs (165 atoms): 2,110 to 6,546 s each on 4 vCPUs (AMD EPYC, Intel Xeon).", "r²SCAN relaxation, 128 runs (165 atoms): 109 to 1,124 s each on 16 vCPUs (AMD EPYC, Intel Xeon).", "HSE06 single point, 4 runs (165 atoms): 453 to 757 s each on 16 vCPUs (AMD EPYC)."]}